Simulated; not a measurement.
{"formula": "NaSrMg2F7", "space_group": "Imma", "property": "effective masses", "method": {"name": "r²SCAN without spin–orbit coupling or phonons, as the bare bands' conductivity masses, averaged over each edge's carriers at 300 K", "program": "The DFT code and BoltzTraP2 26.3.1", "known_error": "We have no test on bands as narrow as its holes', whose masses depend strongly on the functional, and whose real carriers often hop as small polarons, while in our tests the electrons' masses of 12 semiconductors were 8% off HSE06's."}, "notes": ["A carrier's mass is the harmonic mean over directions.", "The distance to the next band is the least at one k-point, among the states within 0.1 eV of the edge.", "Coordinates of k are in the reciprocal axes of the conventional cell.", "The remaining notes are on the crystal's structure and ground state.", "The gap of a halide in r²SCAN is typically 25 to 35% too narrow, by our tests."], "structure": {"cell": {"a": 7.259, "b": 7.498, "c": 10.353}, "sites": [["Na", "4c", 0.25, 0.25, 0.25], ["Sr", "4a", 0, 0, 0], ["Mg", "4b", 0, 0, 0.5], ["Mg", "4d", 0.25, 0.25, 0.75], ["F", "4e", 0, 0.25, 0.135], ["F", "4e", 0, 0.25, 0.4316], ["F", "4e", 0, 0.25, 0.8286], ["F", "16j", 0.2021, 0.0556, 0.624]], "relaxed_in": "r²SCAN", "starting_structure": "a calculated one from the Materials Project"}, "values": {"electron_mass_mₑ": 0.55, "electron_masses_by_direction_mₑ": {"along b": 0.54, "along a": 0.55, "along c": 0.56}, "electron_density_of_states_mass_mₑ": 0.54, "effective_density_of_conduction_states_at_300_K_per_cm3": 1e+19, "conduction_bottom_at": "Γ", "distance_to_the_next_conduction_band_eV": 1.79, "hole_mass_mₑ": 17, "hole_masses_by_direction_mₑ": {"along b": 11, "along c": 19, "along a": 31}, "hole_density_of_states_mass_mₑ": 17, "effective_density_of_valence_states_at_300_K_per_cm3": 1.8e+21, "valence_top_at": "zone-boundary point k = (0, 0, 1)", "distance_to_the_next_valence_band_eV": 0.0}, "ground_state": {"method": "r²SCAN", "program": "dft", "energy_above_hull_meV_per_atom": 17, "magnetic_order": "none"}, "run_times": {"this_property": ["r²SCAN single point with band energies, 5 runs (22 atoms, 45 k-points): from 9 s (bands at 38 k-points) to 44 s (bands at 320 k-points) on 16 vCPUs (Intel Xeon), summing to 2.5 min.", "r²SCAN single point with band energies (22 atoms, 45 k-points, bands at 1 k-point): 14 s on 4 vCPUs (Intel Xeon).", "BoltzTraP2, band interpolation and Boltzmann transport (22 atoms, 7 bands, 372 irreducible k-points): 6 s on 4 vCPUs (AMD EPYC).", "Together these used 41 vCPU-minutes."]}}